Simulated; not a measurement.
{"formula": "LiLa2Pt4Ge3", "space_group": "P-4m2", "property": "orbital make-up of the electronic states", "method": {"name": "r²SCAN, with Löwdin's projections of the states", "program": "our DFT code", "known_error": "In our tests on 61 crystals, our DFT code and VASP agreed within 0.05 eV on a centre and 1 point on a share nine times in ten, but another choice of orbitals often changes a share by 10 to 60% of itself, and typically moves a centre by 0.1 eV, or by 0.3 for an early metal's d and 0.7 for a metal's p."}, "notes": ["Our DFT code projects the states on free atoms' orbitals, made orthogonal by Löwdin's method, and our own script averages over energy, so counts and shares are approximate.", "A shell's centre is the mean energy of the middle 80% of its filled states, over all its element's atoms, and its marks are the means around their 10% and 90% points. Its count includes its share of the bonds, so a formally empty shell has one too.", "Energies are from the Fermi level, and states are counted down to −12 eV, or −17 for La 5d, Ge 4s and Ge 4p. A shell may have gaps between its marks, so its centre is a mean and needn't be a level. Weight in a distant band can pull a mark far out, and the centre too.", "Densities of states are of both spins, and are converged to about 5%, except beside narrow peaks and in dips. Those at the Fermi level are averaged over about 0.1 eV, so beside a steep edge they take in its tail.", "The rest of the states lies in shells that aren't named, such as most elements' outer s, or in no orbital, as between the atoms. Most metals' empty p shells aren't projected on, so their neighbours' counts and shares take in part of that weight.", "The d shell of La is wide enough to take in part of the neighbours' states, so its weight in the filled states and at the Fermi level can be too high.", "The f shell of La is empty in the free atom, so its count is mixed in from other states, and its weight in the filled states and at the Fermi level depends much on the projection.", "These states are calculated without spin–orbit coupling, which would split Pt 5d."], "values": {"filled_shells": {"La 5d": {"electrons_per_atom": 2.1, "centre_eV": -2.73, "lower_mark_eV": -7.5, "upper_mark_eV": -0.3}, "La 4f": {"electrons_per_atom": 0.2, "centre_eV": -2.16, "lower_mark_eV": -5.1, "upper_mark_eV": -0.2}, "Pt 5d": {"electrons_per_atom": 9.0, "centre_eV": -3.63, "lower_mark_eV": -5.3, "upper_mark_eV": -2.0}, "Ge 4s": {"electrons_per_atom": 1.4, "centre_eV": -9.19, "lower_mark_eV": -10.5, "upper_mark_eV": -2.9}, "Ge 4p": {"electrons_per_atom": 2.9, "centre_eV": -3.6, "lower_mark_eV": -5.9, "upper_mark_eV": -0.5}}, "states_at_the_fermi_level_per_eV_per_atom": 0.47, "mean_states_per_eV_per_atom_in_ranges_from_the_fermi_level": {"−1.5 to 0 eV": 0.49, "−0.3 to 0 eV": 0.52, "0 to 0.3 eV": 0.39, "0 to 1.5 eV": 0.45}, "shares_at_the_fermi_level_percent": {"Pt 5d": 28, "La 5d": 28, "Ge 4p": 26, "La 4f": 3, "Ge 4s": 2, "the rest": 13}, "states_at_the_fermi_level_per_eV_per_atom_of_its_element": {"La 5d": 0.65, "La 4f": 0.079, "Pt 5d": 0.33, "Ge 4s": 0.035, "Ge 4p": 0.4}}, "structure": {"cell": {"a": 4.33, "c": 10.213}, "sites": [["Li", "1a", 0, 0, 0], ["La", "2g", 0, 0.5, 0.2456], ["Pt", "1c", 0.5, 0.5, 0.5], ["Pt", "1d", 0, 0, 0.5], ["Pt", "2g", 0, 0.5, 0.872], ["Ge", "1b", 0.5, 0.5, 0], ["Ge", "2g", 0, 0.5, 0.631]], "relaxed_in": "r²SCAN", "starting_structure": "a calculated one from the Alexandria database"}, "ground_state": {"method": "r²SCAN", "program": "our DFT code", "energy_above_hull_meV_per_atom": 0, "magnetic_order": "none"}, "notes_on_the_results": {"notes": ["Within 1.5 eV of the Fermi level the density of states, per eV and atom and averaged over about 0.1 eV, is highest (0.87) at −0.40 eV. It stays above half of that from −0.83 to +0.08 eV. Within 1.5 eV of the Fermi level it is lowest (0.32) at the lower end of that range."]}, "run_times": {"this_property": ["Our DFT code, r²SCAN single point with density of states (10 atoms, 256 k-points, 1,575-point k-mesh for the density of states): 35 s on 16 vCPUs (Intel Xeon)."]}}